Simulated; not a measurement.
{"step": "Ir(EtCp)(chd)* → Ir(chd)* + (EtCp)*", "covered_by": "NH*, 14 in the cell, or 7.7 a nm²", "abbreviations": {"EtCp": "ethylcyclopentadienyl, C7H9", "chd": "1,3-cyclohexadiene, C6H8"}, "face": "Ir(211)", "about": "Part of a network of reactions for the thermal atomic layer deposition of Ir on itself. The slab was cut from the crystal at rev-vdW-DF2's lattice (a = 3.859 Å), and is 8.5 Å thick, with its lowest 50% of atoms held. It has (111) terraces three atoms wide, between (100) steps. In rev-vdW-DF2's tests of this slab with Cl, CO and an adatom, a finer k-mesh than the energies' moved an energy of adsorption by up to 0.008 eV (0.4%), a wider cell (where the site was the same) by 0.009 eV (0.5%), and more held layers by 0.02 eV (1.2%), where the percentages are of those energies' mean size.", "method": "Plane-wave PAW DFT in our DFT code. rev-vdW-DF2 made the structures and vibrations, from starts that learned potentials proposed, and r²SCAN+rVV10, optB88-vdW and RPBE are single points on those structures. optB88-vdW is close kin to rev-vdW-DF2, so their agreement shows little. RPBE has no dispersion, so it binds large fragments too weakly, to the slab and to each other. A star marks what is adsorbed. Energies are electronic, with no zero-point energy unless they say so. PET-MAD ran with D3 dispersion. The slab is Ir120, with its lowest 60 atoms held, in a cell of 1.82 nm² by 27.5 Å, with a dipole correction. Its k-mesh is 2×2 shifted for structures and 2×2 shifted for energies, which are extrapolated from a Gaussian smearing of 0.2 eV. Each energy had a search for lower electronic states. rev-vdW-DF2's also tested for a magnet, and the other methods have spin only where it found one. In a bond or a structure the slab's atoms are marked (s) and the layer's (l), and z is from the slab's highest atom under the layer alone. Atoms count as bonded within 1.22 times the sum of their covalent radii plus 0.1 Å, and hollows of different stacking aren't told apart. Wavenumbers are with the slab held still, so by the reduced mass the stretch of a bond to one of its atoms is too low, by up to about half where that atom is much the lighter. The layer is held still too, so the stretch of a heavy atom's bond to one of its light atoms can be several times too low. The layer's copies are spectators, and whatever the equation names is added to them. Every structure has that same count, which stay whole on the slab but are arranged anew, and its energy is taken against the layer alone, as its own search arranged it, which needn't be the lowest way. What is added can squeeze the spectators into the rest of a small cell, which can cost more than on a wide face at this coverage. Only a metal atom that is added, bare or in a complex, may bond to spectators, and not if one of its ligands is their like. Any other bond to one counts as another species, and so as another step. Whether such a layer would form, or last at a process's temperature, isn't tested here. Each reactant and product is at its lowest found, in a cell of its own with the whole layer. But Ir(EtCp)(chd)* was sought by landing the free molecule, so a lower form may lie behind a barrier. A path may pass through such a form, and the values still count from the given one.", "the_layer_alone_in_rev-vdW-DF2": {"copies_by_their_bonds": {"N to 2 Ir": 7, "N to 3 Ir": 7}}, "search": "The learned potential PET-MAD began 32 scans, tried tops in 64 further arrangements of the spectators, and refined the lowest. DFT tried 3 of its lowest paths, and a lower one may exist. Moves between sites, of the spectators too, are taken to be faster than the step.", "known_errors": ["Against 15 barriers of small molecules on Ru, Rh, Ir and NiAl, derived from measurements (three are those of functionals that match molecular beams, one of them RPBE), the mean absolute error was 0.41 eV (46% of the mean size) in rev-vdW-DF2, 0.50 (55%) in r²SCAN+rVV10, 0.35 (39%) in optB88-vdW and 0.16 (18%) in RPBE. On average rev-vdW-DF2 put the 7 from the gas 0.56 eV (77%) too low, the 5 splittings on the surface 0.29 eV (31%) too low and the 3 recombinations 0.28 eV (22%) too high. In rev-vdW-DF2, 29 differences between them of over 0.2 eV (0.87 on average) were 58% off, and 86% had the right sign. So rev-vdW-DF2 missed our pass mark (0.2 eV and 25%, with differences under 50% off and 85% right in sign). RPBE met it. Trends between faces are barely tested. No measured case had a halogen, a precursor or a large ligand, or was on Mo or a silicide.", "In all 26 whole reactions that were checked against tabulated enthalpies (of metal halides, carbonyls and RuO₄), all four methods put the way from the gaseous precursor to the film too far uphill, by a mean 1.6 to 1.9 eV a molecule (47% to 57% of the mean size). Their spread doesn't show this error, and how it's shared among the steps is unknown.", "That check is of clean faces. Among spectators only two values were checked, water's binding among O on Ru and CO's barrier to burning among O on Rh (with 0.44 of a layer, against the measured 0.5), and the mean absolute error was 0.18 eV (20% of the mean size) in rev-vdW-DF2, 0.33 (37%) in r²SCAN+rVV10, 0.18 (21%) in optB88-vdW and 0.27 (30%) in RPBE. These are too few for a pass.", "A lower arrangement may exist. A fragment that is no step's reactant has seldom had such a start.", "Of 161 random states and tops on covered faces, a search twice as long from another seed found one lower by over 0.1 eV for 29 (18%), by 1.12 eV at most, and only a higher one for 25. It found one for 1 of the 2 that had none.", "In 14 random cases with no spin in the narrower cells, VASP's r²SCAN+rVV10 gave the saddles' heights over their two ends within 0.008 eV of this program's on average (1.0% of their mean size), and 0.04 eV at worst."], "outcome": "The top is a saddle that was converged on DFT's forces, with a negative curvature along its mode. DFT relaxations from its two sides gave the structures before and after it. Those could stop at 0.05 eV/Å, so either may be a shelf and no true minimum.", "top_above_the_reactants_eV": {"covered": {"rev-vdW-DF2": 0.41, "r²SCAN+rVV10": 0.41, "optB88-vdW": 0.42, "RPBE": 0.42, "range": "0.01 eV, 2% of their mean size (0.01 eV without RPBE)"}, "clean": {"rev-vdW-DF2": 0.11, "r²SCAN+rVV10": 0.11, "optB88-vdW": 0.11, "RPBE": 0.08}}, "top_above_the_free_molecule_eV": {"covered": {"rev-vdW-DF2": -1.53, "r²SCAN+rVV10": -2.27, "optB88-vdW": -1.41, "RPBE": 2.45, "range": "4.72 eV, 246% of their mean size (0.86 eV without RPBE)", "signs": "differ, but only by RPBE's"}, "clean": {"rev-vdW-DF2": -4.86, "r²SCAN+rVV10": -5.58, "optB88-vdW": -4.73, "RPBE": -1.83}}, "rise_of_the_top_from_the_clean_face_eV": {"rev-vdW-DF2": 3.33, "r²SCAN+rVV10": 3.31, "optB88-vdW": 3.33, "RPBE": 4.28, "range": "0.97 eV, 27% of their mean size (0.02 eV without RPBE)", "signs": "agree"}, "entrance": "PET-MAD pressed the molecule through the layer onto the slab and lifted it off in several ways, and DFT relaxed only the highest point of the lowest one or two, with the height of its centre held and springs that keep its bonds from stretching far, which can raise it. A point whose layer then moved by over 0.8 Å is passed over, so the easiest way in may be lower. It lay 4.3 Å from the slab, and at -0.18 eV against the free molecule in rev-vdW-DF2. So no clear barrier over the gas was seen, but the potential may hide one further in. The layer moved by up to 0.6 Å in that relaxation, so a point further in may lie higher.", "rates": {"about": "By transition-state theory, at kT/h over the highest in free energy of the top and the two sides, with no tunnelling, diffusion or count of equivalent paths. Where two fragments meet, a constant is per site, and is to be multiplied by both coverages. The adsorbate's atoms vibrate harmonically on a rigid slab, with imaginary modes and those under 50 cm⁻¹ raised to that, which understates the entropy of what is loosely bound. They leave out the layer's own vibrations and the entropy of its arrangements. The products apart have no energy here, so no rise to them is counted.", "°C": [200, 300, 400], "forward": {"rev-vdW-DF2_zero_point_change_to_the_top_eV": -0.07, "rev-vdW-DF2_prefactor_over_the_top_at_300_°C_per_s": "1.6e+13", "log10_rate_constant_per_s": {"rev-vdW-DF2": [9.5, 10.2, 10.7], "r²SCAN+rVV10": [9.4, 10.2, 10.7], "optB88-vdW": [9.3, 10.1, 10.6], "RPBE": [9.4, 10.1, 10.6], "range": [0.2, 0.1, 0.1], "range_without_RPBE": [0.2, 0.1, 0.1]}}, "from_the_gas": {"about": "Of an ideal gas that is trapped at every collision, and then either leaves or takes this step, on 15 sites a nm². It assumes a free way to where the path begins, which may be a ready hole in the layer, so the real chance may be orders of magnitude lower.", "collisions_per_site_and_s_at_10_Pa": [4200.0, 3800.0, 3500.0], "log10_chance_per_collision_if_the_way_in_is_free": {"rev-vdW-DF2": [0.0, 0.0, 0.0], "r²SCAN+rVV10": [0.0, 0.0, 0.0], "optB88-vdW": [0.0, 0.0, 0.0], "RPBE": [-33.1, -28.5, -25.3], "range": [33.1, 28.5, 25.3], "range_without_RPBE": [0.0, 0.0, 0.0]}}}, "in_rev-vdW-DF2": {"apart": {"Ir(EtCp)(chd)*": "Ir to 5 Ir; C to 1 Ir (×6)"}, "along_the_path": {"before": {"eV_against_the_top_on_the_structures_mesh": -0.4, "parting_Ir1–C12_Å": 2.19, "bonded": "Ir to 5 Ir; C to 1 Ir (×6)"}, "top": {"eV_against_the_top_on_the_structures_mesh": 0.0, "parting_Ir1–C12_Å": 2.45, "bonded": "Ir to 5 Ir; C to 1 Ir (×6)"}, "after": {"eV_against_the_top_on_the_structures_mesh": -0.27, "parting_Ir1–C12_Å": 2.81, "bonded": "Ir to 5 Ir; C to 1 Ir (×7)"}}, "at_the_top": {"bonds_to_the_slab_Å": {"Ir1–Ir(s)": [2.64, 2.65, 2.69, 2.74, 2.76], "C9–Ir(s)": [2.21], "C10–Ir(s)": [2.22], "C14–Ir(s)": [2.15], "C16–Ir(s)": [2.12], "C18–Ir(s)": [2.18], "C30–Ir(s)": [2.18]}, "own_bonds_Å": {"C2–C6": 1.53, "C6–C9": 1.51, "C9–C10": 1.44, "Ir1–C12": 2.45, "C10–C12": 1.48, "C12–C14": 1.47, "C9–C16": 1.5, "C14–C16": 1.51, "Ir1–C20": 2.16, "C18–C20": 1.47, "Ir1–C22": 2.19, "C20–C22": 1.42, "C22–C24": 1.51, "C24–C27": 1.54, "C18–C30": 1.44, "C27–C30": 1.52}, "bader_charge_e": -0.37, "bader_charges_e": {"Ir1": 0.18, "C2": 0.01, "C6": 0.07, "C9": -0.08, "C10": -0.08, "C12": -0.15, "C14": -0.09, "C16": -0.08, "C18": -0.09, "C20": -0.07, "C22": -0.11, "C24": 0.06, "C27": 0.05, "C30": -0.09}, "work_function_eV": {"the_layer_alone": 3.64, "with_it": 3.54}, "wavenumbers_cm-1": "423i 82 89 95 107 111 120 126 138 171 179 200 210 232 248 284 317 358 372 389 409 427 439 515 535 555 584 633 653 727 754 765 796 807 831 833 848 863 879 898 907 919 937 952 972 978 980 1007 1034 1044 1049 1065 1115 1120 1140 1168 1170 1216 1218 1232 1251 1268 1278 1298 1321 1321 1352 1356 1368 1387 1408 1419 1428 1436 1439 1458 2846 2870 2873 2921 2922 2923 2927 2938 2987 2994 2996 3001 3006 3035 3043 3079 3087", "to_the_nearest_spectators_Å": ["H4–H(l) 2.04", "H21–H(l) 2.17", "H19–N(l) 2.22"], "structure_Å": "Ir1 0.00 0.00 0.66; C2 6.69 -1.49 2.89; H3 7.49 -0.98 3.47; H4 7.03 -1.65 1.86; H5 6.56 -2.49 3.34; C6 5.39 -0.68 2.93; H7 5.59 0.39 2.75; H8 4.98 -0.73 3.96; C9 4.31 -1.13 1.98; C10 3.12 -0.33 1.76; H11 3.01 0.68 2.16; C12 1.96 -1.20 1.52; H13 1.08 -1.19 2.18; C14 2.50 -2.54 1.28; H15 1.88 -3.42 1.51; C16 3.94 -2.55 1.72; H17 4.19 -3.28 2.51; C18 -1.88 1.97 1.87; H19 -2.10 3.03 1.97; C20 -0.46 1.61 2.02; H21 0.26 2.42 1.91; C22 -0.15 0.46 2.80; H23 0.85 0.44 3.26; C24 -1.21 -0.20 3.64; H25 -1.24 0.36 4.60; H26 -0.92 -1.23 3.91; C27 -2.62 -0.21 3.02; H28 -2.74 -1.14 2.45; H29 -3.37 -0.24 3.83; C30 -2.91 1.01 2.14; H31 -3.91 1.42 2.28; Ir(s) -0.40 1.42 -1.65; Ir(s) 0.11 -1.24 -1.68; Ir(s) 2.00 0.55 -0.96; Ir(s) -2.48 1.01 0.01; Ir(s) -1.98 -1.68 -0.05; Ir(s) 4.34 -0.36 -0.09; Ir(s) 2.53 -2.19 -0.84; Ir(s) 5.01 -2.98 -0.06; H(l) 7.46 0.18 1.06; H(l) 2.24 3.31 1.86; N(l) -2.58 5.05 1.18"}}, "notes": ["Ir(EtCp)(chd)* is bound differently on the clean face (Ir to 5 Ir; C to 1 Ir (×5)), so the two faces' values are of unlike states.", "The two faces' tops are bound in unlike ways, so their difference includes a change of path.", "In RPBE the reactant lies above the free molecule at this structure, so barriers and rates from that state mean little there."], "doubts": ["Some of these results are doubtful; see the notes after them."], "notes_on_the_results": {"doubts": ["Ir(EtCp)(chd)* has a ring that lies on the surface, and holds its Ir by only one carbon, so it's well on the way to splitting.", "Ir(EtCp)(chd)* on the clean face has a ring that lies on the slab, and holds its Ir by only one carbon, so it's well on the way to splitting."]}, "run_times": ["a search for a fragment's layers with the learned potential PET-MAD (200 atoms): 4,865 s on 16 vCPUs (AMD EPYC).", "anneals by molecular dynamics, and relaxations with a learned potential, and not DFT (148 atoms): 34 s on one shared H100.", "relaxations with a learned potential, and not DFT (148 atoms): 1 s on one shared H100.", "rev-vdW-DF2 relaxation of a slab in our DFT code, 4 runs (148 atoms): 391 to 1,111 s each on 16 vCPUs (AMD EPYC, Intel Xeon).", "rev-vdW-DF2 single point on a slab in our DFT code, with a search for lower electronic states, 4 runs (148 to 179 atoms): 205 to 800 s each on 16 vCPUs (AMD EPYC, Intel Xeon).", "a search for a fragment's poses with the learned potential PET-MAD (151 atoms): 2,101 s on 16 vCPUs (AMD EPYC).", "a search for a step's saddles with the learned potential PET-MAD, 2 runs (151 to 179 atoms): 1,944 to 2,412 s each on 16 vCPUs (AMD EPYC, Intel Xeon).", "a search for a fragment's poses among spectators with the learned potential PET-MAD (179 atoms): 2,259 s on 16 vCPUs (AMD EPYC).", "rev-vdW-DF2 search for a saddle and its ends in our DFT code, with the learned potential PET-MAD choosing the steps (179 atoms): 4,506 s on 16 vCPUs (Intel Xeon).", "r²SCAN+rVV10 single point on a slab in our DFT code, with a search for lower electronic states, 2 runs (148 to 179 atoms): 312 to 753 s each on 16 vCPUs (AMD EPYC, Intel Xeon).", "optB88-vdW single point on a slab in our DFT code, with a search for lower electronic states, 2 runs (148 to 179 atoms): 103 to 175 s each on 16 vCPUs (AMD EPYC, Intel Xeon).", "RPBE single point on a slab in our DFT code, with a search for lower electronic states, 2 runs (148 to 179 atoms): 74 to 205 s each on 16 vCPUs (AMD EPYC, Intel Xeon).", "rev-vdW-DF2 force constants of an adsorbate by finite differences in our DFT code, 6 runs (179 atoms): 1,538 to 4,336 s each on 16 vCPUs (AMD EPYC, Intel Xeon)."]}